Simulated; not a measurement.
{"film": "amorphous In–Ga–Zn oxide (In:Ga:Zn = 1:4:1)", "defect": "an oxygen vacancy", "method": "Plane-wave PAW DFT in VASP 6.6.1, with the potentials In_d, Ga_d_GW, Zn, O and H, at 450 eV, in a periodic amorphous cell of about 72 metal atoms, made self-consistent at the one k-point (¼, ¼, ¼). Each run begins with a rough one in PBEsol, which in a charged cell gives a BRMIX warning, as it starts from neutral atoms. Every run is a single point at a structure that r²SCAN relaxed in our DFT code, in a cell that a learned potential had quenched. A defect's structure is a minimum from a search about one site. It needn't be the lowest there, nor its charge the stable one. The cell has one defect for about 100 O, and a uniform background cancels any charge. Its O are matched to the perfect film's by the least movement, which also names any vacant site, and a distance from the defect is from the nearest of that site and its H. r²SCAN and LAK are meta-GGAs, and HSE06 is a screened hybrid. A shift is a core electron's binding energy, as XPS sees it, less its element's mean in the perfect cell. An initial-state shift has no hole, and is that of the depth of r²SCAN's 1s level, for the metals too. A shift with the hole comes from the cost in total energy of taking an electron from one atom's O 1s, In 3d, Ga 2p or Zn 2p shell and out of the cell, while the valence electrons relax, without spin, and the atoms and the other core electrons are held. That cost less the 1s level's depth is set against its mean over eight O, or two atoms of that metal, drawn at random from the perfect cell, and the difference is added to the initial-state shift. A defect's cell is aligned with the perfect one on the levels of the half of the atoms that lie furthest from the defect. The atoms described are any hydroxyl's O, the nearest metal to any H on metal and, where electrons are trapped, the nearby metal or pair of metals whose spheres gain most s electrons in r²SCAN. Beside an H, those must also match the metals that hold the electrons in our DFT code. If that leaves no O or no metal, the most changed one is added, which is that within 4 Å whose 1s level the defect moves most, up or down. In, Ga and Zn count as bonded to O within 2.65, 2.35 and 2.5 Å, and to H within 2.45, 2.2 and 2.25, and H to O within 1.3.", "film's_making": "The film is modelled by 8 cubic, periodic and stoichiometric cells of 174 atoms, with no surface and no hydrogen of their own. A learned potential cooled each from a melt, at 10 K/ps from 1,900 to 700 K, at no pressure. r²SCAN relaxed the cells to zero pressure, though a cube keeps a shear stress of about 1 GPa, and aged them: it put a vacancy (neutral, and +2) or a proton at each O, or a hydride beside each metal atom, relaxed, undid that and relaxed again, and kept any form that was over 0.04 eV lower with no O–O or metal–metal bond. A wider search can still find lower ones. A sputtered or ALD film isn't made so, and its structure may differ.", "known_errors": "An initial-state shift can have the wrong sign beside a defect: in our first 450 or so defects, r²SCAN's hole added 0.4 to 1.0 eV at a hydroxyl, and took 0.3 to 1.0 eV from a metal with trapped electrons, 0.2 ± 0.1 from a hydride's metal and 0.1 ± 0.2 from an O beside a vacancy. Beside a charged defect that was alone, with no free carriers, the shifts would be roughly 0.2 eV higher for each positive charge and lower for each negative one, which can be 100% of them, and that isn't added. The few drawn atoms leave the zero of the shifts with a hole unsure by about 0.04 eV, or 8% of a shift of 0.5 eV. In five defects' cells, a cutoff of 600 eV or four k-points moved r²SCAN's shifts by at most 0.01 eV, or 2% of their mean size. Between gases, such shifts were within about 5% of those of PySCF with all electrons, though each metal had only two or three gases. No larger cell was tried, and no second code has repeated a film.", "lab_check": "Against hydroxyls' measured O 1s shifts in eight crystalline hydroxides and oxyhydroxides, r²SCAN's were 14% (0.16 eV) off on average, mostly too small, which passes our bar of 25%. LAK's and HSE06's were 12% off. In amorphous InGaZnO₄, ZnGa₂O₄ and ZnAl₂O₄, seven separations of O 1s from a metal's line, less the same in that metal's own oxide, were 92% (0.23 eV) off in r²SCAN, which misses that bar, though the sources themselves scatter by 0.1 to 0.3 eV. The shifts of metal–metal bonds in GaSe and InSe had the right sign and were 33% too small, but are too few for a test. No shift at a vacancy or a hydride was checked.", "series": "XPS shifts: oxygen vacancies in amorphous In–Ga–Zn oxide (In:Ga:Zn = 1:4:1)", "cell": {"name": "cell 7, site 89", "atoms_with_no_defect": "In12 Ga48 Zn12 O102", "side_Å": 12.89, "film's_density_g/cm³": 5.53}, "charge": "0", "metals_about_the_vacant_site_in_the_perfect_film": "Ga2", "atoms_within_4_Å_of_the_defect_or_described_below,_by_their_numbers_in_this_cell,_xyz_in_Å": "the vacant site: 0.00 0.00 0.00; Ga 25: -0.15 -1.33 1.01; Ga 30: -0.97 1.06 0.97; O 131: 1.79 -1.07 1.69; Zn 61: 0.52 -1.88 -1.91; O 105: 0.58 1.88 2.04; O 86: 0.44 -2.83 -0.20; O 96: -2.84 0.43 0.31; O 149: -1.95 -2.15 0.54; Ga 57: 1.38 1.33 -2.24; O 135: 0.62 -0.22 -2.90; Zn 70: -2.70 -1.00 -1.14; O 110: -1.46 2.75 0.17; Ga 54: 3.09 -0.27 0.57; O 117: 2.94 -0.12 -1.22; O 146: -2.36 0.57 -2.40; O 75: -0.68 -1.86 2.81; O 103: -1.83 1.01 2.73; O 142: 2.02 2.58 -1.10; O 91: -1.48 -2.35 -2.10; In 2: 1.81 3.05 0.84; O 80: 3.19 1.38 1.50; O 112: -0.14 2.34 -2.99; Ga 31: -1.39 -3.54 -0.62; Ga 33: -1.08 0.88 -3.67; In 7: -3.20 2.10 -0.92; Ga 51: -1.12 -0.36 3.78; In 3: 2.11 0.85 3.24", "atoms": [{"line": "O 1s of atom 86", "is": "the most changed O within 4 Å", "neighbours_(and_how_many_O_each_metal_has)": "Ga at 1.92 Å (4 O), Zn at 1.95 Å (4 O), Ga at 2.00 Å (5 O), Ga at 2.01 Å (4 O)", "from_the_defect_Å": 2.87, "in_the_perfect_film": "Ga at 1.93 Å (5 O), Zn at 1.98 Å (4 O), Ga at 1.98 Å (5 O), Ga at 2.05 Å (5 O)", "moved_from_there_Å": 0.16, "initial-state_shift_in_r²SCAN_eV": 0.72, "of_which_the_change_from_the_perfect_film_eV": 0.4, "shift_with_the_hole_eV": {"r²SCAN": 0.59, "LAK": 0.58, "HSE06": 0.58}}, {"line": "Ga 2p of atom 25", "is": "a metal with a share of the trapped electrons", "neighbours": "O at 1.95, 2.01, 2.03 and 2.07 Å; nearest metal Ga at 2.54 Å", "from_the_defect_Å": 1.68, "in_the_perfect_film": "O at 1.88, 1.92, 1.93, 2.01 and 2.02 Å; nearest metal Ga at 2.92 Å", "moved_from_there_Å": 0.29, "s_electrons_gained_in_r²SCAN": 0.1, "initial-state_shift_in_r²SCAN_eV": 0.24, "of_which_the_change_from_the_perfect_film_eV": 0.28, "shift_with_the_hole_eV": {"r²SCAN": -0.25, "LAK": -0.23, "HSE06": -0.29}}, {"line": "Ga 2p of atom 30", "is": "a metal with a share of the trapped electrons", "neighbours": "O at 1.93, 1.97, 2.05 and 2.09 Å; nearest metal Ga at 2.54 Å", "from_the_defect_Å": 1.73, "in_the_perfect_film": "O at 1.85, 1.88, 1.95, 2.03 and 2.06 Å; nearest metal Ga at 3.00 Å", "moved_from_there_Å": 0.18, "s_electrons_gained_in_r²SCAN": 0.09, "initial-state_shift_in_r²SCAN_eV": 0.09, "of_which_the_change_from_the_perfect_film_eV": 0.22, "shift_with_the_hole_eV": {"r²SCAN": -0.41, "LAK": -0.4, "HSE06": -0.45}}], "other_atoms_within_4_Å": {"columns": "the atom (and its neighbours), its distance from the defect in Å, its initial-state shift in r²SCAN, and the change in that from the perfect film, in eV", "rows": ["O 131 (InGa3) 2.68 0.53 -0.03", "Zn 61 (4 O) 2.73 0.56 0.28", "O 105 (In3Ga) 2.83 -0.03 0.03", "O 96 (InGa2Zn) 2.89 -0.02 -0.05", "O 149 (Ga3Zn) 2.95 -0.54 0.09", "Ga 57 (4 O, was 5 O) 2.95 0.08 0.04", "O 135 (Ga3Zn) 2.97 0.54 0.21", "Zn 70 (5 O) 3.09 -0.36 0.19", "O 110 (InGa2) 3.12 -0.15 0.01", "Ga 54 (4 O) 3.16 0.59 -0.10", "O 117 (Ga2, was Ga3) 3.18 0.21 -0.12", "O 146 (In2GaZn) 3.42 -0.27 0.11", "O 75 (Ga3) 3.44 0.06 0.05", "O 103 (InGa3, was InGa2) 3.44 0.01 -0.05", "O 142 (InGaZn) 3.46 -0.32 0.12", "O 91 (InGaZn2) 3.49 -0.34 0.14", "In 2 (5 O) 3.64 -0.61 -0.16", "O 80 (In2GaZn) 3.79 0.40 -0.13", "O 112 (Ga3) 3.80 0.24 0.23", "Ga 31 (5 O) 3.85 0.08 0.12", "Ga 33 (5 O) 3.92 -0.02 0.11", "In 7 (6 O) 3.93 -0.31 0.01", "Ga 51 (4 O) 3.96 0.01 0.04", "In 3 (6 O) 3.96 0.26 -0.04"]}, "initial-state_shifts_in_r²SCAN_of_the_cell's_101_O": {"mean_change_from_the_perfect_film_of_the_15_within_4_Å_eV": 0.07, "greatest_eV": {"here": 1.24, "at_the_same_sites_in_the_perfect_film": 1.22}, "number_over_+0.8_eV": {"here": 1, "at_the_same_sites_in_the_perfect_film": 3}}, "mean_seconds_for_one_hole_on_16_vCPUs,_with_the_last_two_starting_from_r²SCAN's_orbitals": {"the start in PBEsol": 288, "r²SCAN": 462, "LAK": 413, "HSE06": 2914}, "run_times": ["r²SCAN ground state, with core levels and field gradients, in VASP, 2 runs (173 to 174 atoms): 756 to 881 s each on 16 vCPUs (AMD EPYC).", "single points with a core hole in r²SCAN, then LAK, then HSE06, in VASP, 3 runs (173 atoms): 3,254 to 4,493 s each on 16 vCPUs (AMD EPYC, Intel Xeon).", "LAK ground state, with core levels and field gradients, in VASP (173 atoms): 813 s on 16 vCPUs (Intel Xeon).", "HSE06 ground state, with core levels and field gradients, in VASP (173 atoms): 3,119 s on 16 vCPUs (AMD EPYC)."]}